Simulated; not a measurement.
{"property": "adsorption energy", "adsorbate": "OH", "adsorbate_name": "hydroxyl radical", "adsorbate_formula": "HO", "surface": "bare RuO₂(110)", "series": ["Adsorption of OHx on bare RuO₂(110), changing the number of H", "Adsorption of the radicals CH3, NH2, OH and F on bare RuO₂(110), changing the element", "Adsorption of OH on the bare (110) faces of rutile oxides, changing the metal"], "definition": "The energy of the slab with one adsorbate, less those of the relaxed clean slab and the free adsorbate, so that a negative one means binding. It has no zero-point, thermal or spin–orbit term.", "method": "Plane-wave PAW DFT, with a dipole correction and Gaussian smearing of 0.2 eV, extrapolated to none. r²SCAN+rVV10 relaxed the slabs at a cutoff of 570 eV with a shifted 2×2 mesh, and their energies are single points with a Γ-centred 3×3 mesh. rev-vdW-DF2, vdW-DF2 and RPBE each relaxed the lowest structure and its references again, with no search of its own (so a looser form may be lower in it) and with the slab scaled to its own lattice, at 510 eV (570 for vdW-DF2). The free adsorbate is in a box, at Γ with 0.01 eV of smearing. The DFT code's cutoffs are the middle of a smooth edge, and its single points have its search for lower electronic states. Its runs with the adsorbate are spin-polarised, with a free moment.", "slab": "The slab was cut from the bulk crystal, with 3 trilayers. The lowest is held at the bulk's places. Its cell has 72 O and 36 Ru, and one adsorbate on one side, which is 0.85 per nm².", "search": "The learned potential PET-MAD with D3 and another learned potential proposed poses from 208 starts and 24 further moves. DFT took a few steps in 5 trials, and went on to relax 3. The search was for the whole molecule, and didn't look for its reactions, whose products may lie much lower. Starts were put in contact, so a barrier may lie between the gas and a structure here.", "known_errors": "Against 5 measured energies of small molecules on RuO₂, IrO₂ and TiN, r²SCAN+rVV10 failed our check. It missed them by 0.47 eV on average (41% of their mean), mostly binding too strongly. The other methods' errors in the energies were 31% in rev-vdW-DF2, 17% in vdW-DF2 and 36% in RPBE. Against the RPA on its own structures, on Cu, Ru, Mo and TiN, r²SCAN+rVV10 bound molecules more strongly by 0.42 eV on average (44%, in 38 cases), and atoms and radicals by 0.45 eV (12%, in 17). rev-vdW-DF2 did so by 21% and 13%. In 70 random cases, two searches that were at least as thorough as this one differed by over 0.05 eV in five (by up to 1.2 eV, or about 50%), and in a sixth only one of them found a minimum with the molecule whole. So a lower structure is missed in a few per cent or more. In 25 cases, 1.3 to 2 times the area moved the energy by 0.02 eV on average (1%), and 0.19 at most. On ten metallic faces two more held layers moved CO's and O's energies by 0.06 eV on average (2%), and by 0.13 at most.", "notes": ["This slab's lowest state is magnetic in r²SCAN+rVV10, and more weakly so in RPBE, which wasn't checked against a measurement.", "That magnetism lowers the clean slab by 2.4 eV in r²SCAN+rVV10, which is probably much exaggerated."], "adsorption_energy_eV": {"r²SCAN+rVV10": -3.06, "rev-vdW-DF2": -3.08, "vdW-DF2": -2.7, "RPBE": -2.51}, "agreement": "The 4 functionals agree on the sign. They span 0.57 eV, or 19% of r²SCAN+rVV10's value.", "in_r²SCAN+rVV10": {"geometry": {"about": "A bond here is a distance within 0.4 Å of the sum of two covalent radii, or 0.3 Å with H.", "binding": "Its O is bonded to 1 Ru of the surface.", "bonds_to_the_surface": {"adsorbate O to surface Ru (which had 5 O among its neighbours)": {"ang": [1.89], "bond_index_ICOBI": [0.85]}}, "height_of_its_lowest_O_over_the_outermost_O_ang": 0.72, "its_most_changed_bonds_free_and_adsorbed_ang": {"O–H": [[0.973, 0.97]]}, "largest_move_in_the_slab_but_for_H_ang": {"Ru": 0.18}, "shortest_distance_to_its_periodic_images_ang": 10.76}, "parts_of_the_energy_eV": {"straining_the_slab": 0.3, "straining_the_adsorbate": 0.0, "joining_the_two_in_those_shapes": -3.36}, "rVV10's_term_within_the_whole_eV": -0.13, "bader_charges_e": {"net_on_the_adsorbate's_atoms": -0.4, "at_its_closest_bonds_before_and_after": {"adsorbate O": [-0.56, -0.99], "surface Ru (which had 5 O among its neighbours)": [1.74, 1.94]}}, "dipole_of_the_free_adsorbate_debye": 1.64, "work_function_clean_and_covered_eV": [5.68, 5.93], "d_band_centre_of_the_clean_site_from_the_fermi_level_eV": {"Ru": -1.33}, "moments_muB": {"free_adsorbate": 1.0, "clean_slab": 10.1, "slab_with_the_adsorbate": 9.58, "of_which_on_the_adsorbate_by_hirshfeld": -0.23, "sum_of_the_slab's_atoms'_sizes_clean_and_covered": [43.8, 44.6]}, "vibrations": {"about": "Harmonic and unscaled. The slab is fixed but for atoms bonded to the adsorbate (unless 6.5 or more times as heavy as their partner), so some modes are partly the slab's. The zero-point change is with all of it fixed. The adsorbed list has only modes with over 12% of their kinetic energy on the adsorbate. Modes against the surface are rough, and those under 100 cm⁻¹ aren't listed.", "free_per_cm": [3716], "adsorbed_per_cm": [3682, 863, 633, 313, 292, 202, 195, 170], "change_of_zero_point_energy_on_adsorption_eV": 0.13}, "other_relaxed_structures": [{"binding": "Its O is bonded to 1 Ru of the surface.", "closest_bonds": ["adsorbate O to surface Ru (which had 5 O among its neighbours), 1.90 Å"], "energy_from_the_same_zero_eV": -3.0}], "structure": {"about": "In Å, from the slab's nearest atom, with z along the outward normal.", "cell_ang": [[11.253, 0.0, 0.0], [-4.165, 10.454, 0.0], [0.0, 0.0, 26.0]], "adsorbate": ["O 0.06 0.09 1.89", "H 0.58 0.86 2.17"], "nearest_atoms_of_the_slab": ["Ru 0.00 0.00 0.00", "O 1.75 2.58 1.16", "O -0.62 1.90 -0.04", "O 1.99 0.12 -0.04", "O 0.62 -1.89 0.00", "O -1.99 -0.13 0.00", "O -1.77 -2.62 1.16", "Ru 0.48 3.49 0.05", "Ru 3.06 1.74 0.05", "Ru 2.56 -1.74 -0.21", "Ru -2.57 1.74 -0.21", "O -0.01 -0.02 -1.98", "O -0.80 4.36 1.17", "O 4.35 0.87 1.17"]}}, "as_the_other_functionals_relaxed_it": {"rev-vdW-DF2": {"lattice_longer_by_percent": 0.6, "bond_from_its_O_to_Ru_ang": 1.92}, "vdW-DF2": {"lattice_longer_by_percent": 3.1, "bond_from_its_O_to_Ru_ang": 1.95}, "RPBE": {"lattice_longer_by_percent": 1.7, "bond_from_its_O_to_Ru_ang": 1.93}}, "orbital_levels_from_the_vacuum_eV": {"about": "An empty level within 1.2 eV of the vacuum is left out.", "r²SCAN+rVV10": {"free_adsorbate": {"highest_filled": -7.69, "lowest_empty": -5.34}}}, "runs_below": "They are those on the slab with its adsorbate, and any that ran out of memory. The references' had like inputs, and are left out with their warnings. The first steps were stopped after six on purpose, which the DFT code can call a failure.", "run_times": ["relaxations with a learned potential, and not DFT (110 atoms): 13 s on one shared H100.", "search for poses with the learned potential PET-MAD-S 1.6.0 and D3 (110 atoms): 828 s on 16 vCPUs (AMD EPYC).", "r²SCAN+rVV10 first steps from several poses in the DFT code, 2 runs (110 atoms): 704 to 1,971 s each on 8 vCPUs (Intel Xeon).", "r²SCAN+rVV10 relaxation (110 atoms): 993 s on 8 vCPUs (Intel Xeon).", "run in the DFT code that needed more memory, 2 runs: 113 to 2,749 s each on 8 vCPUs (AMD EPYC, Intel Xeon).", "r²SCAN+rVV10 forces at displaced structures, for vibrations, in the DFT code (110 atoms): 1,454 s on 16 vCPUs (AMD EPYC).", "r²SCAN+rVV10 single point, 2 runs (110 atoms): 904 to 982 s each on 16 vCPUs (AMD EPYC).", "rev-vdW-DF2 relaxation (110 atoms): 439 s on 8 vCPUs (Intel Xeon).", "rev-vdW-DF2 single point (110 atoms): 540 s on 16 vCPUs (AMD EPYC).", "vdW-DF2 relaxation (110 atoms): 501 s on 16 vCPUs (Intel Xeon).", "vdW-DF2 single point (110 atoms): 514 s on 16 vCPUs (AMD EPYC).", "RPBE relaxation (110 atoms): 948 s on 8 vCPUs (Intel Xeon).", "RPBE single point (110 atoms): 676 s on 16 vCPUs (AMD EPYC)."]}